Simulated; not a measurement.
{"formula": "YTi(PO4)2", "space_group": "C2", "property": "a calculation that gave no result", "of": {"calculation": "magnetocrystalline anisotropy", "settings": {"functional": "r2SCAN", "self-consistent": false}}, "method": {"name": "magnetocrystalline anisotropy, for the crystal as relaxed in r²SCAN+U (U = 1.4 eV on Ti)", "program": "dft"}, "notes": ["The remaining notes are on the crystal's structure and ground state.", "r²SCAN+U can choose the wrong magnetic order, or give one to a crystal that really has none.", "A U can give moments to a compound with one d electron that really has none, as it does the metal SrVO₃, and VO₂, whose ions really pair."], "caution": "The crystal's structure or ground state is in some doubt; see the notes after the results.", "structure": {"cell": {"a": 7.818, "b": 5.245, "c": 7.04, "beta": 92.36}, "sites": [["Y", "2a", 0, 0, 0], ["Ti", "2b", 0, 0.9534, 0.5], ["P", "4c", 0.1362, 0.4493, 0.2628], ["O", "4c", 0.0068, 0.2262, 0.2809], ["O", "4c", 0.0451, 0.7112, 0.2566], ["O", "4c", 0.2206, 0.3978, 0.0741], ["O", "4c", 0.2424, 0.9406, 0.5633]], "relaxed_in": "r²SCAN+U (U = 1.4 eV on Ti)", "starting_structure": "a calculated one from the Alexandria database"}, "ground_state": {"method": "r²SCAN+U", "program": "dft", "energy_above_hull_meV_per_atom": 44, "magnetic_order": "ferromagnetic", "kind_of_order_is_decided_in_this_method": false}, "notes_on_the_results": {"notes": ["The anisotropy is not settled, since second variation couldn't be solved, and self-consistent runs alone aren't made for an order of so low a symmetry. The finest k-mesh has 75 points, with a smearing of 0.05 eV.", "The remaining notes are on the crystal's structure and ground state.", "The crystal's relaxation moved far from the starting structure.", "The magnetic order is undecided, since the lowest states are too close to rank with confidence.", "The gap depends on the order: in r²SCAN+U and on the same k-points, another state, with opposed spins and no net moment, has a gap that is 0.15 eV wider."]}, "run_times": {"this_calculation": ["r²SCAN single point with force-theorem magnetic anisotropy, stopped by an error (12 atoms, 75 k-points, spin-polarised): 22 s on 16 vCPUs (AMD EPYC).", "r²SCAN single point (12 atoms, 75 k-points, spin-polarised): 27 s on 4 vCPUs (AMD EPYC).", "pymatgen, Ewald sums of magnetic dipoles: 1 s on 4 vCPUs (AMD EPYC).", "Together these used 7.7 vCPU-minutes."]}}